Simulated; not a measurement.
{"formula": "CaCr2Al9", "space_group": "P6/mmm", "property": "Bader charges", "method": {"name": "r²SCAN, with Bader's analysis of the density", "program": "our DFT code", "known_error": "In our tests on over 100 crystals, our DFT code's and VASP's mean charges of an element differed by 0.01 e in the median, and by about 0.3 e at most, in perchlorates, where our DFT code's match a calculation with all the electrons."}, "notes": ["Sites are numbered by element in the order of the structure's list, and are given only where an element's atoms differ by 0.05 e or more.", "A Bader charge is not an oxidation state: in a salt it's usually smaller, and in an alloy it also counts how the atoms share the space.", "Our own script averages the atoms' charges, and gives any maximum of the density on a bond between two like atoms of a non-metal or metalloid to those atoms.", "Electrons between the atoms, as in an electride, count as an atom's unless the density has a maximum there.", "The remaining notes are on the crystal's structure and ground state.", "r²SCAN puts the magnetic metals Cr, Fe and Co too low in energy beside many of their compounds, so one that has been made can seem unstable, most of all where that element is among its competing phases.", "r²SCAN can give a metal moments that are too large, or that the real one lacks, and can choose the wrong order."], "caution": "The crystal's structure or ground state is in some doubt; see the notes after the results.", "structure": {"cell": {"a": 8.796, "c": 2.989}, "sites": [["Ca", "1a", 0, 0, 0], ["Cr", "2c", "1/3", "2/3", 0], ["Al", "3f", 0.5, 0, 0], ["Al", "6m", 0.1879, 0.3758, 0.5]], "relaxed_in": "r²SCAN", "starting_structure": "a calculated one from the Alexandria database"}, "values": {"mean_charges_e": {"Ca": 1.22, "Cr": -1.09, "Al": 0.11}, "charges_of_unlike_sites_e": {"Al1": 0.27, "Al2": 0.02}, "mean_basin_volumes_Å3": {"Ca": 13.8, "Cr": 18.6, "Al": 16.6}}, "ground_state": {"method": "r²SCAN", "program": "our DFT code", "energy_above_hull_meV_per_atom": 130, "magnetic_order": "antiferromagnetic"}, "notes_on_the_results": {"notes": ["The remaining notes are on the crystal's structure and ground state.", "In its magnetic order, a distortion shifts atoms by up to 0.02 Å, which is averaged out in the structure that is given."]}, "run_times": {"this_property": ["Our DFT code, r²SCAN single point with Bader charges (48 atoms, 144 k-points, spin-polarised): 1.9 min on 16 vCPUs (AMD EPYC)."]}}